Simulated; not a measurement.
{"formula": "Ca7Cd3N2", "space_group": "Cmmm", "property": "Bader charges", "method": {"name": "r²SCAN, with Bader's analysis of the density", "program": "our DFT code", "known_error": "In our tests on over 100 crystals, our DFT code's and VASP's mean charges of an element differed by 0.01 e in the median, and by about 0.3 e at most, in perchlorates, where our DFT code's match a calculation with all the electrons."}, "notes": ["Sites are numbered by element in the order of the structure's list, and are given only where an element's atoms differ by 0.05 e or more.", "A Bader charge is not an oxidation state: in a salt it's usually smaller, and in an alloy it also counts how the atoms share the space.", "Our own script averages the atoms' charges, and gives any maximum of the density on a bond between two like atoms of a non-metal or metalloid to those atoms.", "Electrons between the atoms, as in an electride, count as an atom's unless the density has a maximum there.", "The remaining notes are on the crystal's structure and ground state.", "r²SCAN can give a metal moments that are too large, or that the real one lacks, and can choose the wrong order."], "structure": {"cell": {"a": 4.884, "b": 24.809, "c": 4.884}, "sites": [["Ca", "2a", 0, 0, 0], ["Ca", "4i", 0, 0.1953, 0], ["Ca", "4i", 0, 0.4001, 0], ["Ca", "4j", 0, 0.099, 0.5], ["Cd", "2c", 0.5, 0, 0.5], ["Cd", "4j", 0, 0.2912, 0.5], ["N", "4i", 0, 0.1013, 0]], "relaxed_in": "r²SCAN", "starting_structure": "a calculated one, made by putting other elements into a structure from the Materials Project or the Crystallography Open Database and relaxing it with the learned potential PET-OMat"}, "values": {"mean_charges_e": {"Ca": 1.33, "Cd": -1.7, "N": -2.09}, "charges_of_unlike_sites_e": {"Cd1": -2.07, "Cd2": -1.52}, "mean_basin_volumes_Å3": {"Ca": 15.7, "Cd": 48.0, "N": 21.0}}, "ground_state": {"method": "r²SCAN", "program": "our DFT code", "energy_above_hull_meV_per_atom": 1, "magnetic_order": "antiferromagnetic"}, "run_times": {"this_property": ["Our DFT code, r²SCAN single point with Bader charges (24 atoms, 200 k-points, spin-polarised): 2.5 min on 16 vCPUs (Intel Xeon)."]}}